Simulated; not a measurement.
{"fragment": "AlH3(N(CH3)3)", "formula": "AlC3H12N", "face": "η₂-CuAl(001)", "about": "Part of a network of reactions for the thermal atomic layer deposition of CuAl on itself. The slab was cut from the crystal at rev-vdW-DF2's lattice (a = 12.064, b = 4.085, c = 6.914 Å), and is 11.3 Å thick, with its lowest 70% of atoms held and Al and Cu outermost. That cell is monoclinic, with β = 124.9°. In rev-vdW-DF2 it had the lowest surface energy of 43 endings of 6 low-index faces that aren't polar, each in its smallest cell, at chemical potentials midway between those of the film's equilibria with its two neighbouring solids. In rev-vdW-DF2's tests of this slab with Cl, CO and an adatom, a finer k-mesh than the energies' moved an energy of adsorption by up to 0.02 eV (1.6%), a wider cell (where the site was the same) by 0.01 eV (1.1%), and more held layers by 0.05 eV (3.6%), where the percentages are of those energies' mean size. The film is taken to be this form of the crystal, though it may grow in another, or be amorphous.", "method": "Plane-wave PAW DFT. rev-vdW-DF2 made the structures and vibrations, from starts that learned potentials proposed, and r²SCAN+rVV10, optB88-vdW and RPBE are single points on those structures. optB88-vdW is close kin to rev-vdW-DF2, so their agreement shows little, and RPBE has no dispersion, so it binds large fragments too weakly. A star marks what is adsorbed. Each fragment is alone in its cell on a clean face, where a film that grows is crowded and rough. Energies are electronic, with no zero-point energy unless they say so. The slab is Al60Cu55, with its lowest 80 atoms held, in a cell of 1.23 nm² by 30 Å, with a dipole correction. Its k-mesh is 2×2 shifted for structures and 3×3 shifted for energies, which are extrapolated from a Gaussian smearing of 0.2 eV. Each energy had a search for lower electronic states. rev-vdW-DF2's also tested for a magnet, and the other methods have spin only where it found one. Free molecules and solids were relaxed in rev-vdW-DF2 too, in cells and meshes of their own, and each method has one cutoff for them and the slab. Atoms count as bonded within 1.22 times the sum of their covalent radii plus 0.1 Å, and hollows of different stacking aren't told apart. Wavenumbers are with the slab held still, so by the reduced mass the stretch of a bond to one of its atoms is too low, by up to about half where that atom is much the lighter.", "search": "The learned potential PET-MAD relaxed 112 starts, which were made by bringing the free molecule down onto the face, and as that could put its centre on the slab, 72 more that were docked. It then tried 96 changes to the lowest. Another learned potential relaxed 144 more starts. DFT relaxed 4 of the proposed structures.", "known_errors": ["Against 9 binding energies of H, O and small molecules on Ru, Rh and Ir, derived from measurements, the mean absolute error was 0.33 eV (29% of the mean size) in rev-vdW-DF2, 0.49 (43%) in r²SCAN+rVV10, 0.33 (29%) in optB88-vdW and 0.29 (25%) in RPBE. In rev-vdW-DF2, all of them were too strong. RPBE's error is mostly that of NH₃ and two alkanes, which it binds too weakly or not at all. In rev-vdW-DF2, 7 differences between them of over 0.2 eV (0.61 on average) were 25% off, and 100% had the right sign. So rev-vdW-DF2 missed our pass mark (0.2 eV and 25%, with differences under 50% off and 85% right in sign). Trends between faces are barely tested. No measured case had a halogen, a precursor or a large ligand, or was on Mo or a compound.", "In all 26 whole reactions that were checked against tabulated enthalpies (of metal halides, carbonyls and RuO₄), all four methods put the way from the gaseous precursor to the film too far uphill, by a mean 1.6 to 1.9 eV a molecule (47% to 57% of the mean size). Their spread doesn't show this error, and how it's shared among the steps is unknown.", "A random 75 early fragments were searched again, about three times as hard and from another seed. In rev-vdW-DF2 that found a state over 0.1 eV lower (3% of a mean formation energy) in 6 of them, by at most 0.8 eV. The larger ones among them had had about 50 to 65 starts on PET-MAD, where later ones have 112."], "adsorption_energy_eV": {"reaction": "AlH3(N(CH3)3)(g) → AlH3(N(CH3)3)*", "rev-vdW-DF2": -2.17, "r²SCAN+rVV10": -2.48, "optB88-vdW": -2.17, "RPBE": -1.3, "range": "1.18 eV, 58% of their mean size (0.31 eV without RPBE)", "signs": "agree"}, "formation_energy_eV": {"reaction": "Al(solid) + 3 CH4(g) + NH3(g) → AlH3(N(CH3)3)* + 1.5 H2(g)", "rev-vdW-DF2": 0.43, "r²SCAN+rVV10": 0.45, "optB88-vdW": 0.21, "RPBE": 2.07, "range": "1.86 eV, 235% of their mean size (0.24 eV without RPBE)", "signs": "agree"}, "desorption": {"about": "Whole, by detailed balance with an ideal gas, assuming that every collision sticks with no barrier, on 15 sites a nm². It may react sooner. The adsorbate's atoms vibrate harmonically on a rigid slab, with imaginary modes and those under 50 cm⁻¹ raised to that, which understates the entropy of what is loosely bound.", "°C": [200, 300, 400], "rev-vdW-DF2_zero_point_change_on_adsorbing_eV": 0.08, "free_energy_of_adsorption_at_10_Pa_eV": {"rev-vdW-DF2": [-0.76, -0.48, -0.2], "r²SCAN+rVV10": [-1.07, -0.79, -0.51], "optB88-vdW": [-0.76, -0.48, -0.2], "RPBE": [0.11, 0.39, 0.67]}, "log10_rate_constant_per_s": {"rev-vdW-DF2": [-4.2, -0.3, 2.4], "r²SCAN+rVV10": [-7.4, -3.0, 0.1], "optB88-vdW": [-4.2, -0.3, 2.4], "RPBE": [5.1, 7.4, 8.9], "range": [12.5, 10.4, 8.8], "range_without_RPBE": [3.2, 2.7, 2.3]}}, "in_rev-vdW-DF2": {"bonded": "Al to 3 Al and 2 Cu; H to 1 Al (×3)", "bonds_to_the_slab_Å": {"Al1–Cu(s)": [2.49, 2.75], "Al1–Al(s)": [2.65, 2.65, 2.92], "H15–Al(s)": [1.77], "H16–Al(s)": [1.74], "H17–Al(s)": [1.73]}, "own_bonds_Å": {"Al1–N6": 2.08, "C2–N6": 1.49, "N6–C7": 1.48, "N6–C11": 1.49, "Al1–H15": 1.73, "Al1–H16": 1.81, "Al1–H17": 1.8}, "bader_charge_e": -0.53, "bader_charges_e": {"Al1": 2.01, "C2": 0.28, "N6": -1.12, "C7": 0.29, "C11": 0.29}, "work_function_eV": {"clean": 4.09, "with_it": 2.76}, "d_band_centre_of_the_bonded_atoms_when_clean_eV": -3.68, "largest_move_of_a_slab_atom_Å": 0.25, "wavenumbers_cm-1": "44 59 63 114 171 194 243 259 292 297 305 333 414 416 496 578 696 739 799 977 982 1034 1063 1079 1081 1089 1113 1213 1225 1227 1298 1336 1388 1390 1421 1427 1432 1433 1448 1453 1462 1466 2925 2927 2932 3007 3010 3011 3040 3043 3047", "poses_and_their_eV_above_it_on_the_structures_mesh": [["Al to 3 Al and 2 Cu; H to 1 Al (×3)", 0.0], ["Al to 3 Al and 2 Cu; H to 1 Al (×3)", 0.06]], "structure_Å": "Al1 0.00 0.00 1.51; C2 1.75 0.90 3.69; H3 2.41 0.08 3.37; H4 1.95 1.78 3.06; H5 1.93 1.14 4.75; N6 0.33 0.49 3.50; C7 0.04 -0.70 4.33; H8 0.23 -0.48 5.40; H9 -1.00 -1.00 4.20; H10 0.69 -1.53 4.01; C11 -0.55 1.62 3.92; H12 -0.33 1.89 4.96; H13 -1.60 1.32 3.82; H14 -0.37 2.48 3.26; H15 -0.87 -1.48 1.68; H16 1.49 -1.03 1.60; H17 -1.62 0.79 1.58; Cu(s) -0.12 -0.22 -1.23; Al(s) -1.57 1.52 0.01; Al(s) 2.10 -0.64 0.02; Cu(s) 1.00 1.68 -0.04; Al(s) -1.31 -2.22 0.13"}, "run_times": ["a search for a fragment's poses with the learned potential PET-MAD (132 atoms): 1,808 s on 16 vCPUs (Intel Xeon).", "relaxations with a learned potential, and not DFT (132 atoms): 36 s on one shared H100.", "rev-vdW-DF2 relaxation of a slab, 5 runs (115 to 132 atoms): 109 to 704 s each on 16 vCPUs (Intel Xeon).", "rev-vdW-DF2 single point on a slab, with a search for lower electronic states, 3 runs (115 to 132 atoms): 36 to 521 s each on 16 vCPUs (AMD EPYC).", "r²SCAN+rVV10 single point on a slab, with a search for lower electronic states, 2 runs (115 to 132 atoms): 228 to 505 s each on 16 vCPUs (AMD EPYC, Intel Xeon).", "optB88-vdW single point on a slab, with a search for lower electronic states, 2 runs (115 to 132 atoms): 99 to 135 s each on 16 vCPUs (AMD EPYC, Intel Xeon).", "RPBE single point on a slab, with a search for lower electronic states, 2 runs (115 to 132 atoms): 70 to 85 s each on 16 vCPUs (AMD EPYC).", "rev-vdW-DF2 force constants of an adsorbate by finite differences in the DFT code, 3 runs (132 atoms): 650 to 1,894 s each on 16 vCPUs (AMD EPYC, Intel Xeon)."]}